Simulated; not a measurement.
{"formula": "Zn3(PO4)2", "space_group": "C2/c", "property": "Bader charges", "method": {"name": "r²SCAN, with Bader's analysis of the density", "program": "our DFT code", "known_error": "In our tests on over 100 crystals, our DFT code's and VASP's mean charges of an element differed by 0.01 e in the median, and by about 0.3 e at most, in perchlorates, where our DFT code's match a calculation with all the electrons."}, "notes": ["A Bader charge is not an oxidation state: in a salt it's usually smaller, and in an alloy it also counts how the atoms share the space.", "Our own script averages the atoms' charges, and gives any maximum of the density on a bond between two like atoms of a non-metal or metalloid to those atoms.", "The remaining notes are on the crystal's structure and ground state.", "The gap in r²SCAN is typically 20 to 30% too narrow, by our tests."], "structure": {"cell": {"a": 8.195, "b": 5.648, "c": 14.967, "beta": 105.08}, "sites": [["Zn", "4e", 0, 0.248, 0.25], ["Zn", "8f", 0.2322, 0.4456, 0.9323], ["P", "8f", 0.1597, 0.4296, 0.6285], ["O", "8f", 0.0073, 0.4707, 0.3541], ["O", "8f", 0.1193, 0.1943, 0.5777], ["O", "8f", 0.2089, 0.0814, 0.2789], ["O", "8f", 0.217, 0.3929, 0.0628]], "relaxed_in": "r²SCAN", "starting_structure": "a measured one from the Crystallography Open Database"}, "values": {"mean_charges_e": {"Zn": 1.42, "P": 3.88, "O": -1.5}, "mean_basin_volumes_Å3": {"Zn": 11.0, "P": 2.8, "O": 16.0}}, "ground_state": {"method": "r²SCAN", "program": "our DFT code", "energy_above_hull_meV_per_atom": 0, "magnetic_order": "none"}, "run_times": {"this_property": ["Our DFT code, r²SCAN single point with Bader charges (26 atoms, 120 k-points): 28 s on 16 vCPUs (Intel Xeon)."]}}